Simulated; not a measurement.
{"formula": "Gd3BiRu4O14", "space_group": "R-3m", "property": "Mössbauer parameters", "of": {"nucleus": "99Ru"}, "method": {"name": "r²SCAN", "program": "dft", "known_error": "In our tests its isomer shifts missed 11 measured ones by 0.06 mm/s on average, of a range of 1.9."}, "notes": ["The parameters are for atoms at rest. Velocities are for the γ ray of 89.4 keV. The coupling is eQVzz, for the excited level's tabulated quadrupole moment Q of +231 mb (Stone, IAEA, INDC(NDS)-0833, 2021). A site's number counts its element's sites in the structure's order.", "The hyperfine field rests on the calculated magnetic order, leaves out its orbital and dipolar parts, which can be as large, and isn't given as a value. In our tests on two oxides, with parallel spins, it was 0.9 and 2.9 times the measured one.", "The isomer shift is against Ru metal, from the density at the nucleus by a straight line that is fitted to the measured shifts of 11 sites. Four of those are complex ions, which we calculated in salts of our own choice. We haven't compared this nucleus's calculated couplings with measured ones.", "Spin–orbit coupling is left out, which can move the gradients at and beside Gd and Bi. In our tests it moved some heavy elements' by next to nothing, and Bi's in Bi₂Se₃ by over half.", "The gradients are those of the magnetic state, whose order, uneven filling of the orbitals or slight distortion can give a site a gradient or an asymmetry that the structure's symmetry forbids.", "The gradient at Ru depends on how its open d shell is filled, which spin–orbit coupling, left out here, can change. In our tests on four salts of Fe with nearly degenerate d orbitals, the splittings were mostly 1.6 to 3 times too large.", "A range runs over a site's atoms, which the magnetic state makes differ.", "The remaining notes are on the crystal's structure and ground state.", "The magnetic orders were compared without spin–orbit coupling, which is strong on Ru, and can change which is lowest.", "r²SCAN can choose the wrong magnetic order, or give one to a crystal that really has none."], "caution": "The crystal's structure or ground state is in some doubt; see the notes after the results.", "structure": {"cell": {"a": 7.27, "c": 17.707}, "sites": [["Gd", "9d", 0.5, 0, 0.5], ["Bi", "3a", 0, 0, 0], ["Ru", "3b", 0, 0, 0.5], ["Ru", "9e", 0.5, 0, 0], ["O", "6c", 0, 0, 0.1275], ["O", "18h", 0.1371, 0.8629, 0.6944], ["O", "18h", 0.1391, 0.8609, 0.4447]], "relaxed_in": "r²SCAN", "starting_structure": "a calculated one from the Alexandria database"}, "values": {"sites": {"Ru1": {"isomer_shift_mm_per_s": -0.28, "quadrupole_coupling_mm_per_s": -1.27, "Vzz_1e21_V_per_m2": -16.5, "asymmetry": 0.09, "Vzz_axis": "along c", "contact_hyperfine_field_T": null}, "Ru2": {"isomer_shift_mm_per_s": -0.28, "quadrupole_coupling_mm_per_s": -1.23, "Vzz_1e21_V_per_m2": -15.9, "asymmetry": {"from": 0.06, "to": 0.12}, "Vzz_axis": "at 59° to its shortest bond (to O)", "contact_hyperfine_field_T": null}}, "mean_isomer_shift_mm_per_s": -0.28}, "ground_state": {"method": "r²SCAN", "program": "dft", "energy_above_hull_meV_per_atom": 3, "magnetic_order": "antiferromagnetic"}, "notes_on_the_results": {"notes": ["At Ru1 the calculation gives a contact hyperfine field of size 38.9 T.", "At Ru2 the calculation gives a contact hyperfine field of size 36.7 T.", "By Löwdin's projections, Ru1's d orbitals hold 6.16 electrons, and dxy + dx²−y² − (dxz + dyz)/2 − dz² is −0.68, with z along the axis of Vzz; Ru2's d orbitals hold 6.18 electrons, and dxy + dx²−y² − (dxz + dyz)/2 − dz² is −0.64, with z along the axis of Vzz. These counts move charge from anions to cations, so they compare only between sites with like neighbours, and to about 0.03 electron. A positive imbalance makes Vzz more positive, but uneven p orbitals, which aren't counted, often outweigh it.", "The remaining notes are on the crystal's structure and ground state.", "In its magnetic order, a distortion shifts atoms by up to 0.09 Å, which is averaged out in the structure that is given.", "The ground state's band edges weren't searched for again with spin–orbit coupling, so its gap with that may be too wide.", "Without a U, the gap in r²SCAN of a compound with moments on an open d shell can be several times too narrow."]}, "run_times": {"this_property": ["r²SCAN single point with electric field gradients (44 atoms, 216 k-points, spin-polarised): 28 min on 16 vCPUs (Intel Xeon).", "r²SCAN single point (44 atoms, 216 k-points, spin-polarised): 29 min on 16 vCPUs (Intel Xeon).", "Together these used 15 vCPU-hours."]}}